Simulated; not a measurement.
{"formula": "Hf5ZnIn4", "space_group": "P4/mmm", "property": "relaxed structure and formation energy", "method": {"name": "r²SCAN", "program": "dft", "known_error": "On alloys and other crystals with few anions or none in our tests, it missed measured formation enthalpies by 0.05 eV per atom and volumes by 1.5% on average. Its competing phases and elements may have used any of our builds. Put on one zero, their energies agreed within 0.13 meV per atom in nine of ten, but about one magnetic run in fifty ended in another state."}, "notes": ["A learned potential took the relaxation's first steps, and DFT finished it. No distortion of lower symmetry was looked for, except any that an order of spins or orbitals brings, so the crystal may be unstable against one.", "The values with spin–orbit coupling rest on a further run, with no atom moved. All the others leave it out.", "The hull is built from a list of measured and predicted phases of these elements, in the same method. Most of those were relaxed by a learned potential and then loosely by DFT, which in a few left the potential's cell as it was.", "In our tests the cohesive energies of 22 transition metals missed by 0.4 eV per atom on average, and a compound carries its elements' errors in proportion.", "The states at the Fermi level are averaged over about 0.1 eV.", "A label such as Hf1 counts that element's sites, in the structure's order.", "The formation energy is relative to hcp Hf, hcp Zn and tetragonal In.", "Our list of phases has no other structure of this formula, so none was compared."], "structure": {"cell": {"a": 3.089, "c": 21.602}, "sites": [["Hf", "1a", 0, 0, 0], ["Hf", "2g", 0, 0, 0.2063], ["Hf", "2g", 0, 0, 0.4138], ["Zn", "1d", 0.5, 0.5, 0.5], ["In", "2h", 0.5, 0.5, 0.1033], ["In", "2h", 0.5, 0.5, 0.3093]], "relaxed_in": "r²SCAN", "before_relaxation": {"source": "a calculated one from the Alexandria database", "space_group": "P4/mmm", "cell": {"a": 3.106, "c": 21.702}, "sites": [["Hf", "1a", 0, 0, 0], ["Hf", "2g", 0, 0, 0.2061], ["Hf", "2g", 0, 0, 0.4133], ["Zn", "1d", 0.5, 0.5, 0.5], ["In", "2h", 0.5, 0.5, 0.1032], ["In", "2h", 0.5, 0.5, 0.3089]]}}, "values": {"formation_energy_eV_per_atom": -0.242, "energy_above_hull_meV_per_atom": 19, "cohesive_energy_eV_per_atom": 4.53, "band_gap_eV": 0.0, "states_at_fermi_level_per_eV_per_atom": 0.58, "unenhanced_sommerfeld_coefficient_mJ_per_K2_per_mol_of_atoms": 1.37, "density_g_per_cm3": 11.42, "volume_Å3_per_atom": 20.61, "magnetic_order": "none", "formation_energy_with_spin_orbit_eV_per_atom": -0.243, "band_gap_with_spin_orbit_eV": 0.0, "states_at_fermi_level_with_spin_orbit_per_eV_per_atom": 0.58, "dimensions_of_bonding": 3, "is_polar": false, "nearest_neighbours_Å": {"Hf–Zn": 2.87, "Hf–Hf": 3.09, "In–In": 3.09}, "neighbours": {"Hf1": "4 Hf at 3.09 Å and 8 In at 3.12 Å [cuboctahedron]", "Hf2": "4 Hf at 3.09 Å and 8 In at 3.12 Å [cuboctahedron]", "Hf3": "4 Zn at 2.87 Å, 4 Hf at 3.09 Å and 4 In at 3.14 Å [cuboctahedron]", "Zn": "8 Hf at 2.87 Å and 4 Zn at 3.09 Å [cuboctahedron]", "In1": "4 In at 3.09 Å and 8 Hf at 3.12 Å [cuboctahedron]", "In2": "4 In at 3.09 Å and 8 Hf (4 at 3.12 and 4 at 3.14 Å) [cuboctahedron]"}, "lowest_mixture_of_other_formulas": [{"formula": "HfIn", "space_group": "P4/mmm", "share_of_atoms": 0.55, "formation_energy_eV_per_atom": -0.257, "structure_is_by_analogy": true}, {"formula": "Hf2Zn2In", "space_group": "Cmmm", "share_of_atoms": 0.25, "formation_energy_eV_per_atom": -0.293, "structure_is_from": "OQMD"}, {"formula": "Hf5In3", "space_group": "P4/mmm", "share_of_atoms": 0.2, "formation_energy_eV_per_atom": -0.231, "structure_is_from": "Alexandria"}], "energy_above_that_mixture_meV_per_atom": 19}, "notes_on_the_results": {"notes": ["No lower state came from starting with parallel or opposed spins. The first, coarse run had moments, which died in the relaxation."]}, "run_times": {"relaxation_and_ground_state": ["The learned potential PET-MAD, first guess at the structure, which DFT may not use (10 atoms): 8 s on 4 vCPUs (Intel Xeon).", "r²SCAN single point, 11 runs: from 11 s (10 atoms, 196 k-points, light settings) to 36 s (20 atoms, 81 k-points, spin-polarised, light settings) on 4 vCPUs (AMD EPYC), summing to 3.9 min.", "r²SCAN single point, 3 runs (20 atoms, spin-polarised, light settings): from 18 s (98 k-points) to 39 s (128 k-points) on 16 vCPUs (AMD EPYC), summing to 80 s.", "r²SCAN relaxation, 3 runs (10 atoms, 4 steps): from 14 s to 26 s (both of those: 196 k-points, spin-polarised) on 16 vCPUs, summing to 56 s.", "r²SCAN single point with band energies (10 atoms, 242 k-points, bands at 126 k-points): 13 s on 16 vCPUs (AMD EPYC).", "r²SCAN single point with density of states (10 atoms, 98 k-points, 784-point k-mesh for the density of states): 26 s on 4 vCPUs (AMD EPYC).", "r²SCAN+SOC single point with density of states (10 atoms, 98 k-points, 784-point k-mesh for the density of states): 24 s on 16 vCPUs (AMD EPYC).", "Together these used 64 vCPU-minutes."]}}